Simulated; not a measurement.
{"film": "Rh", "face": "Rh(111)", "precursor": "Rh(EtCp)(chd)", "co_reactants": ["HCHO"], "abbreviations": {"EtCpH": "1-ethylcyclopentadiene, C7H10", "EtCp": "ethylcyclopentadienyl, C7H9", "chd": "1,3-cyclohexadiene, C6H8", "C6H6": "benzene, C6H6"}, "about": "A calculated cycle of thermal atomic layer deposition (ALD), in growth on one face of the film itself, so it says nothing of nucleation on another material. Its values are calculated, and use a measurement only where they say so. The precursor and the process may never have been tried, and volatility wasn't calculated. * marks an adsorbed species, (g) a gas and (s) a solid. Formulas show which atoms are joined, and no multiple bonds.", "caveat": "In rev-vdW-DF2's tests of this slab with Cl, CO and an adatom, a finer k-mesh than the energies' moved an energy of adsorption by up to 0.01 eV (0.6%), a wider cell (where the site was the same) by 0.04 eV (2.1%), and more held layers by 0.06 eV (3.0%), where the percentages are of those energies' mean size. The clean slab has no moment in rev-vdW-DF2, but r²SCAN+rVV10 has a magnetic state that is 3 meV an atom lower, which isn't used.", "series": ["Thermal ALD on Rh(111) with HCHO, in which the metal's precursor changes", "Thermal ALD on Rh(111) from Rh(EtCp)(chd), in which the co-reactant changes", "Thermal ALD from Rh(EtCp)(chd) and HCHO, in which the film or its face changes"], "conditions": "Rh(EtCp)(chd) at 10 Pa for 2 s, then HCHO at 100 Pa for 10 s, each followed by 5 s in vacuum.", "method": {"slab": "The slab was cut from the crystal at rev-vdW-DF2's lattice (a = 3.811 Å), and is 6.6 Å thick, with its lowest 50% of atoms held.", "dft": "Plane-wave PAW DFT in our DFT code. Each adsorbed fragment and each step was calculated alone on a slab about 11 to 14 Å wide. Learned potentials proposed poses and paths, and rev-vdW-DF2 gave the structures and the adsorbates' harmonic vibrations. r²SCAN+rVV10, optB88-vdW and RPBE are single points on those. optB88-vdW is close kin to rev-vdW-DF2, so their agreement shows little. RPBE has no dispersion, and can leave a molecule unbound on those structures, which acts as a false barrier to its landing, so its kinetics means little for bulky precursors.", "network": "The steps were listed by rule: the loss of each ligand, the scissions of small fragments, chosen transfers of H and of ligands, and the ways to volatile products. A step outside that list may be faster. A metal complex or silane that any of our cycles doses is taken only in the pose in which it lands, even where a step makes it on the face. Some have a form that is lower by 0.2 to about 2 eV, so such a step can be far too slow. A larger ligand breaks down only by the one or two routes that a rough search with the learned potential PET-MAD found easiest, and takes H in one order. That choice matters: for one Ru precursor, adding other cycles' carbon fragments cut the growth 7 to 600 times, and the precursor's own deposition thousands of times.", "rates": "Harmonic transition-state theory, on the adsorbates' own modes less a saddle's lowest, with those under 50 cm⁻¹ raised to that, and ideal gases with their full entropy. There's no tunnelling, and equivalent paths count once. Diffusion and a molecule's landing in its adsorbed state are assumed to have no barrier. An atom joins or leaves a solid, with no barrier, as a bare adatom. On a flat face a lone one usually lies well above the solid, so the last ligand may leave more easily at a real step or island. A metal atom can also do so with one of the face's O, as at a kink, and in a further run with one halogen. Either can give etching, which may or may not be real. Where DFT's layers of a compound film's own elements, or of Al or Zn, gather into islands, atoms also pass straight between those and the solids, which can speed etching as well as growth, though a step's values are a lone adatom's. Other atoms first have to leave theirs.", "simulation": "Our own mean-field rate equations, with 15 sites a nm² and nothing fitted to measurements, ran from the clean face for up to 100 cycles. Residues can go on building up for thousands, so even a growth that isn't marked as still changing may later fall, or stop. By-products never return, one with a metal, Si or B but no C or H leaves no faster than its vapour pressure in that functional allows (where it isn't also a reactant, and the calculated solids and 100 Pa of O2 can make it up; RPBE's is often many powers of ten above the others', and can give false etching), and the face keeps its structure. In a cycle, residues stay on top and block the face, and a solid that their chemical potentials favour is only noted. The precursor was also run by itself, on the steps that all its cycles on this face share, and once more with its metal's carbides, nitrides, oxides and phosphides free to grow and one atomic layer of the film within reach. Any carbon of its own can also become graphite, with no barrier, in a third such run, and in no other. In those three its own O, and its N except on a nitride, are crowded as its other fragments are. No other solid has a surface of its own, so the model can miss the growth of an oxide that ends a real window. The cycles ended sooner only where they repeated exactly, or were very slow to integrate. Any others are marked as still changing if their deposit varied by over 5% plus 0.005 atoms a nm² in the last 30, unless they swing. A swing's mean can depend on the time steps. Bare foreign adatoms that are under 1e-20 a site name no solid, unless the face also holds islands of them, or bare carbon chains.", "crowding": "A fragment's binding weakens as in DFT's layers of it, or of one with the same two or more atoms other than H, and steeply beyond the densest, which a small cell can make too sharp for a large ligand. Any other, and NH3, is raised by the layer's spreading pressure times its van der Waals footprint, and if it's volatile by at most its binding. Any attraction in DFT's layers is left out, unless single atoms gather into islands. A gas with a calculated vapour pressure counts as volatile above 1e-4 Pa, a sharp switch that can itself start or stop the growth. Only this cycle's own layers lend their curves, so another cycle on this face may crowd the same fragment differently. A molecule that may lie on top of the layer takes almost no room, so one that evaporates slowly can pile up past a layer. A metal complex's saddle is raised as its reactants are, and any other by the mean of its two sides. There are no hydrogen bonds between unlike species, so NH3 and H2O are hindered too much. In 5678 of our rev-vdW-DF2 calculations of a fragment or a saddle in a layer of another, made after this rule was chosen, the mean rise was 0.52 eV, and 0.80 eV by this rule, whose mean error was 0.50 eV (77% of the rises' mean size). 40% of those layers were of O, CO, Cl or F, and 75% on pure metals. A full layer can jam, since a step's products need their whole size in it, which can give a false lack of growth. Growth can be very sensitive to those sizes: making one residue 7% smaller cut one cycle's a hundredfold, and giving fragments that differ only in H their own sizes, in place of one, moved some onsets by over 200 K, in several functionals alike. The model also assumes that H crowds only H, that bare metal atoms crowd only each other, that a co-reactant's own O, N, halogen, Si, B, Al or Zn species crowd only each other (but for O beside a halide or oxide precursor), and that all the rest crowd each other. In DFT's layers those groups do crowd each other. The assumption stands in for a real layer's defects and for reactions on top of it, so the groups' amounts can add up to more than a real face holds. One further run has a single group. Where a layer was calculated in two cells, and its lone fragment binds more strongly in the wider one than in the narrower, that gain is left out, as is any smaller repulsion."}, "checks_against_measurements": ["This model missed our pass mark against published processes (70% of each outcome right, and temperatures within 50 K, better than guessing their median and 75% in order). So did an earlier version, whose cases guided its changes. It ran at its own doses, on flat faces, and is fitted to no case, but wasn't built blind to any. Growth counted, self-limited or not, at any temperature that the paper tried, unless one foreign solid stayed favoured. The figures are rev-vdW-DF2's. Its new cases are too few for a pass. Of 6 processes that grew the metal, it grew it in 3, but all of those are just old cases with one more dose. In 6 that grew an oxide or a nitride, it grew no metal, but nothing else either. For 7 precursors, its temperatures of decomposition were a mean 219 K from the published ones (42% of the absolute temperature; +162 K with its sign), or 120 K (23%; +40 K) if their carbon can become graphite, against 85 K for guessing their median. Many of the published ones are only upper bounds, and one is disputed. On the old cases, which are no test of the changes, it grew the metal in 19 of the 24 that did (RPBE in 4, and rev-vdW-DF2 in 2 if every adsorbate crowds every other), and wrongly in 3 of the 11 that didn't. It was off by 78 K (16%; +58 K) in 18 lowest reported temperatures of growth, against 47 K for guessing, and by 267 K (50%; +255 K) in 8 of decomposition, or 126 K (24%; +37 K) with graphite, against 86 K. Temperatures outside 50 to 650 °C count as those ends, and without graphite 9 of the 15 precursors didn't decompose below 650 °C. Most of the processes that grew the metal burn the ligands of Ru, Rh or Ir, and none confirms the model's growth from a chloride, or of a silicide or an aluminide.", "Against the tabulated enthalpies of 26 whole reactions of 12 precursors (halides, carbonyls and RuO₄), for each molecule of precursor, the mean absolute error was 1.57 eV (47% of the mean size) in rev-vdW-DF2, 1.59 (47%) in r²SCAN+rVV10, 1.94 (57%) in optB88-vdW and 1.76 (52%) in RPBE. Every one was too far uphill in every method, so the methods' spread doesn't show this error. VASP repeated three of them in all but RPBE, and was a further 0.05 to 0.36 eV uphill (2% to 13% of the error). In rev-vdW-DF2, 93 differences between them of over 0.3 eV (5.1 on average) were 15% off, and 95% had the right sign. So rev-vdW-DF2 missed our pass mark (0.5 eV and 15%). For 3 that burn two precursors' ligands, the mean absolute error was 5.53 eV (8.9% of the mean size) in rev-vdW-DF2, 4.46 (7.1%) in r²SCAN+rVV10, 5.67 (9.1%) in optB88-vdW and 4.88 (7.8%) in RPBE. So rev-vdW-DF2 missed our pass mark (the same).", "Against 15 barriers of small molecules on Ru, Rh, Ir and NiAl, derived from measurements (three are those of functionals that match molecular beams, one of them RPBE), the mean absolute error was 0.41 eV (46% of the mean size) in rev-vdW-DF2, 0.50 (55%) in r²SCAN+rVV10, 0.35 (39%) in optB88-vdW and 0.16 (18%) in RPBE. On average rev-vdW-DF2 put the 7 from the gas 0.56 eV (77%) too low, the 5 splittings on the surface 0.29 eV (31%) too low and the 3 recombinations 0.28 eV (22%) too high. In rev-vdW-DF2, 29 differences between them of over 0.2 eV (0.87 on average) were 58% off, and 86% had the right sign. So rev-vdW-DF2 missed our pass mark (0.2 eV and 25%, with differences under 50% off and 85% right in sign). RPBE met it. Trends between faces are barely tested. No measured case had a halogen, a precursor or a large ligand, or was on Mo or a silicide.", "Against 9 binding energies of H, O and small molecules on Ru, Rh and Ir, derived from measurements, the mean absolute error was 0.33 eV (29% of the mean size) in rev-vdW-DF2, 0.49 (43%) in r²SCAN+rVV10, 0.33 (29%) in optB88-vdW and 0.29 (25%) in RPBE. In rev-vdW-DF2, all of them were too strong. RPBE's error is mostly that of NH₃ and two alkanes, which it binds too weakly or not at all. In rev-vdW-DF2, 7 differences between them of over 0.2 eV (0.61 on average) were 25% off, and 100% had the right sign. So rev-vdW-DF2 missed our pass mark (0.2 eV and 25%, with differences under 50% off and 85% right in sign). Trends between faces are barely tested. No measured case had a halogen, a precursor or a large ligand, or was on Mo or a compound."], "this_network": {"fragments": 90, "steps": {"with a saddle": 121, "with an estimated top": 2}, "layers": 12}, "how_steps_are_given": "Each functional's list is the reaction energy and the barrier (electronic, in eV), and log10 of the rate constant per second at 200, 300 and 400 °C. All are for the bare face, and count from reactants that lie apart, so crowding changes them. A rate is the constant times each reactant's coverage, and a landing's is for one site at its dose's pressure. The bonds and the prefactor are rev-vdW-DF2's, and the prefactor goes with the electronic barrier at 300 °C. The lists of fastest steps rank only scissions, chosen transfers and desorption, and not additions or most other reverse steps, which may be faster.", "cycle": {"simulation": "rev-vdW-DF2's at 525 °C", "outcome": "self-limited growth, with solid C favoured", "its last cycle's balance for each Rh atom, to two figures, without traces but with side reactions, which an endless supply of gas can make huge": "Rh(EtCp)(chd)(g) + 1.2e+06 HCHO(g) → Rh(s) + 0.25 chd(g) + C6H6(g) + 3.1 CO2(g) + 4.2 C2H2(g) + 1.2e+06 CO(g) + 1.2e+06 H2(g) + 0.16 H2O(g)", "route": "One closed route along that cycle's net flows, for one unit of Rh. Others run beside it, so its net reaction needn't be the balance.", "net": {"reaction": "Rh(EtCp)(chd)(g) + 2 HCHO(g) → Rh(s) + C6H6(g) + 7/2 C2H2(g) + 2 CO(g) + 4 H2(g)", "electronic energy, and free energy at 200, 300 and 400 °C with each gas at 1 bar, in eV": {"rev-vdW-DF2": [9.24, 2.93, 1.84, 0.74], "r²SCAN+rVV10": [9.98, 3.66, 2.57, 1.48], "optB88-vdW": [8.8, 2.48, 1.4, 0.3], "RPBE": [8.12, 1.8, 0.72, -0.38]}, "agreement": "The functionals agree on the sign at 300 °C, where they differ by up to 1.85 eV, or 113% of its mean size.", "by_other_methods": {"about": "Enthalpy at 298 K, partly from measurement. The gases and the solid's free atoms are in each method, in Gaussians, with rev-vdW-DF2's vibrations. The atoms condense by their elements' measured enthalpies of sublimation (CRC Handbook, 2000), and a compound forms from its elements in rev-vdW-DF2. It has no spin–orbit coupling, whose lowering of a heavy atom would put deposition further downhill. No rate or simulation uses it. Against the tabulated enthalpies of 12 reductions of gaseous halides and oxides by H₂, the mean absolute error was 0.46 eV (20% of the mean size) in ωB97M-V, 0.55 (23%) in ωB97M(2) and 0.35 (15%) in CCSD(T). So ωB97M-V missed our pass mark (0.5 eV and 15%). On the 26 reactions by which the slabs' methods were checked, the mean absolute error was 0.72 eV (21% of the mean size) in ωB97M-V, 0.85 (25%) in ωB97M(2) and 0.32 (9.4%) in CCSD(T). On the 3 that burn ligands, the mean absolute error was 1.68 eV (2.7% of the mean size) in ωB97M-V, 1.68 (2.7%) in ωB97M(2) and 0.32 (2.1%) in CCSD(T) (on the 1 that gave a value). No scored case had Rh or Ir.", "enthalpy_at_25_°C_eV": {"CCSD(T)": 7.36, "ωB97M-V": 7.21, "ωB97M(2)": 7.83}}}, "doses": [{"dose": "Rh(EtCp)(chd)", "sum": "Rh(EtCp)(chd)(g) → Rh(s) + C6H6(g) + CCHCHC(C)CHC* + 4 H2(g)", "steps": [{"step": "Rh(EtCp)(chd)(g) → Rh(EtCp)(chd)*", "rev-vdW-DF2": [-1.5, 0.0, 3.7, 3.6, 3.6], "r²SCAN+rVV10": [-1.91, 0.0, 3.7, 3.6, 3.6], "optB88-vdW": [-1.52, 0.0, 3.7, 3.6, 3.6], "RPBE": [0.54, 0.54, -6.9, -5.8, -5.0]}, {"step": "Rh(EtCp)(chd)* → Rh(cyclo[C(CHCH3)CHCHCHCH])(chd)* + H*", "rev-vdW-DF2": [-2.14, 0.36, 10.4, 10.8, 11.2], "r²SCAN+rVV10": [-2.43, 0.32, 10.8, 11.2, 11.5], "optB88-vdW": [-2.07, 0.45, 9.4, 10.1, 10.5], "RPBE": [-0.86, 0.55, 8.3, 9.1, 9.7], "bonds_at_the_saddle": "C–H 1.43 Å", "log10_prefactor": 14.0}, {"step": "Rh(cyclo[C(CHCH3)CHCHCHCH])(chd)* → Rh(chd)* + cyclo[C(CHCH3)CHCHCHCH]*", "rev-vdW-DF2": [-0.38, 6.9, 8.1, 8.9], "r²SCAN+rVV10": [-0.34, 0.6, 6.9, 8.1, 8.9], "optB88-vdW": [-0.37, 0.62, 6.8, 8.0, 8.8], "RPBE": [-1.04, 0.57, 7.3, 8.4, 9.1], "bonds_at_the_saddle": "Rh–C 3.06 Å", "log10_prefactor": 13.4}, {"step": "Rh(chd)* → Rh(cyclo[CH2CHCHCHCHCH])* + H*", "rev-vdW-DF2": [-0.45, 0.58, 6.8, 7.7, 8.3], "r²SCAN+rVV10": [-0.64, 0.51, 7.5, 8.3, 8.8], "optB88-vdW": [-0.33, 0.63, 6.2, 7.2, 7.9], "RPBE": [0.3, 1.04, 1.8, 3.5, 4.8], "bonds_at_the_saddle": "C–H 1.18 Å", "log10_prefactor": 12.7}, {"step": "Rh(cyclo[CH2CHCHCHCHCH])* → Rh* + cyclo[CH2CHCHCHCHCH]*", "note": "Its top is the highest of several saddles.", "rev-vdW-DF2": [-0.04, 0.8, 4.4, 5.8, 6.9], "r²SCAN+rVV10": [-0.05, 0.88, 3.5, 5.1, 6.2], "optB88-vdW": [-0.01, 0.79, 4.4, 5.9, 6.9], "RPBE": [0.1, 0.73, 5.1, 6.4, 7.3], "bonds_at_the_saddle": "Rh–C 2.10 Å", "log10_prefactor": 12.8}, {"step": "cyclo[C(CHCH3)CHCHCHCH]* → cyclo[C(CHCH2)CHCHCHCH]* + H*", "rev-vdW-DF2": [-0.15, 0.6, 7.4, 8.3, 9.0], "r²SCAN+rVV10": [-0.24, 0.57, 7.7, 8.6, 9.2], "optB88-vdW": [-0.04, 0.71, 6.2, 7.4, 8.2], "RPBE": [0.04, 0.75, 5.9, 7.1, 7.9], "bonds_at_the_saddle": "C–H 1.34 Å", "log10_prefactor": 13.6}, {"step": "cyclo[C(CHCH2)CHCHCHCH]* → cyclo[C(CHCH)CHCHCHCH]* + H*", "rev-vdW-DF2": [0.0, 0.54, 8.7, 9.5, 10.0], "r²SCAN+rVV10": [-0.07, 0.51, 9.0, 9.7, 10.2], "optB88-vdW": [0.11, 0.64, 7.6, 8.5, 9.2], "RPBE": [0.12, 0.66, 7.4, 8.4, 9.1], "bonds_at_the_saddle": "C–H 1.61 Å", "log10_prefactor": 14.2}, {"step": "cyclo[C(CHCH)CHCHCHCH]* → cyclo[C(CHC)CHCHCHCH]* + H*", "rev-vdW-DF2": [0.0, 0.55, 8.5, 9.3, 9.9], "r²SCAN+rVV10": [-0.05, 0.56, 8.4, 9.3, 9.9], "optB88-vdW": [0.05, 0.62, 7.8, 8.8, 9.4], "RPBE": [0.02, 0.59, 8.0, 9.0, 9.6], "bonds_at_the_saddle": "C–H 1.59 Å", "log10_prefactor": 14.2}, {"step": "cyclo[C(CHC)CHCHCHCH]* → CHCHCHC(CH)CHC*", "rev-vdW-DF2": [0.55, 1.17, 0.9, 3.0, 4.5], "r²SCAN+rVV10": [0.51, 1.19, 0.7, 2.8, 4.3], "optB88-vdW": [0.66, 1.26, -0.1, 2.2, 3.8], "RPBE": [0.67, 1.26, -0.1, 2.2, 3.8], "bonds_at_the_saddle": "C–C 1.99 Å", "log10_prefactor": 13.3}, {"step": "CHCHCHC(CH)CHC* → CCHCHC(CH)CHC* + H*", "rev-vdW-DF2": [-0.14, 0.44, 9.7, 10.4, 10.8], "r²SCAN+rVV10": [-0.21, 0.41, 10.0, 10.6, 11.0], "optB88-vdW": [-0.07, 0.51, 9.0, 9.8, 10.3], "RPBE": [-0.1, 0.49, 9.2, 9.9, 10.5], "bonds_at_the_saddle": "C–H 1.59 Å", "log10_prefactor": 14.2}, {"step": "cyclo[CH2CHCHCHCHCH]* → C6H6* + H*", "rev-vdW-DF2": [-0.6, 0.34, 10.4, 10.8, 11.2], "r²SCAN+rVV10": [-0.66, 0.33, 10.4, 10.9, 11.2], "optB88-vdW": [-0.53, 0.43, 9.5, 10.1, 10.5], "RPBE": [-0.47, 0.44, 9.3, 10.0, 10.4], "bonds_at_the_saddle": "C–H 1.51 Å", "log10_prefactor": 13.8}, {"step": "CCHCHC(CH)CHC* → CCHCHC(C)CHC* + H*", "rev-vdW-DF2": [-0.15, 0.42, 10.3, 10.9, 11.3], "r²SCAN+rVV10": [-0.17, 0.44, 10.0, 10.7, 11.1], "optB88-vdW": [-0.15, 0.42, 10.2, 10.8, 11.3], "RPBE": [-0.29, 0.3, 11.5, 11.9, 12.2], "bonds_at_the_saddle": "C–H 1.59 Å", "log10_prefactor": 14.6}, {"step": "C6H6* → C6H6(g)", "rev-vdW-DF2": [2.39, 2.39, -7.8, -3.4, -0.4], "r²SCAN+rVV10": [2.81, 2.81, -12.3, -7.1, -3.5], "optB88-vdW": [2.21, 2.21, -5.9, -1.8, 1.0], "RPBE": [11.1, 12.2, 13.0], "log10_prefactor": 17.6}, {"step": "2 H* → H2*, with no saddle by assumption", "times": "4", "note": "Many starts of H2* fell apart as they relaxed on the learned potential PET-MAD, so the simulation lets it split and rejoin with no saddle, beside any path that has one. DFT didn't test that.", "reaction_energy_eV": {"rev-vdW-DF2": 0.57, "r²SCAN+rVV10": 0.62, "optB88-vdW": 0.53, "RPBE": 0.53}}, {"step": "H2* → H2(g)", "times": "4", "rev-vdW-DF2": [0.47, 0.47, 9.4, 10.2, 10.7], "r²SCAN+rVV10": [0.65, 0.65, 7.4, 8.6, 9.3], "optB88-vdW": [0.39, 0.39, 10.3, 10.9, 11.3], "RPBE": [0.22, 0.22, 12.0, 12.3, 12.6], "log10_prefactor": 14.3}, {"step": "Rh* → Rh(s)", "reaction_energy_eV": {"rev-vdW-DF2": -1.55, "r²SCAN+rVV10": -1.62, "optB88-vdW": -1.47, "RPBE": -1.36}}]}, {"dose": "HCHO", "sum": "CCHCHC(C)CHC* + 2 HCHO(g) → 7/2 C2H2(g) + 2 CO(g)", "steps": [{"step": "CCHCHC(C)CHC* → CCHCHCCHC* + C*", "rev-vdW-DF2": [0.17, 1.19, 0.7, 2.9, 4.4], "r²SCAN+rVV10": [-0.02, 1.19, 0.7, 2.8, 4.4], "optB88-vdW": [0.27, 1.19, 0.7, 2.9, 4.4], "RPBE": [0.36, 1.22, 0.4, 2.6, 4.1], "bonds_at_the_saddle": "C–C 2.33 Å", "log10_prefactor": 13.3}, {"step": "CCHCHCCHC* → CCHCHC* + CHC*", "rev-vdW-DF2": [0.28, 1.46, -1.2, 1.5, 3.3], "r²SCAN+rVV10": [0.19, 1.47, -1.3, 1.4, 3.2], "optB88-vdW": [0.33, 1.51, -1.7, 1.0, 2.9], "RPBE": [0.28, 1.5, -1.6, 1.1, 3.0], "bonds_at_the_saddle": "C–C 1.95 Å", "log10_prefactor": 14.3}, {"step": "CCHCHC* → CHCHC* + C*", "rev-vdW-DF2": [0.54, 1.53, -2.7, 0.0, 2.0], "r²SCAN+rVV10": [0.39, 1.54, -2.8, 0.0, 1.9], "optB88-vdW": [0.56, 1.56, -3.1, -0.3, 1.7], "RPBE": [0.59, 1.58, -3.3, -0.4, 1.6], "bonds_at_the_saddle": "C–C 2.08 Å", "log10_prefactor": 13.5}, {"step": "CHCHC* → CCHC* + H*", "rev-vdW-DF2": [0.23, 0.75, 6.4, 7.6, 8.4], "r²SCAN+rVV10": [0.19, 0.75, 6.4, 7.6, 8.4], "optB88-vdW": [0.32, 0.84, 5.5, 6.8, 7.8], "RPBE": [0.29, 0.81, 5.8, 7.1, 8.0], "bonds_at_the_saddle": "C–H 1.63 Å", "log10_prefactor": 14.2}, {"step": "HCHO(g) → HCHO*", "times": "2", "rev-vdW-DF2": [-1.13, 0.0, 5.2, 5.1, 5.1], "r²SCAN+rVV10": [-1.4, 0.0, 5.2, 5.1, 5.1], "optB88-vdW": [-1.11, 0.0, 5.2, 5.1, 5.1], "RPBE": [-0.34, 0.0, 3.7, 3.3, 3.1]}, {"step": "CCHC* → CHC* + C*", "rev-vdW-DF2": [-0.02, 1.13, 2.1, 4.2, 5.6], "r²SCAN+rVV10": [-0.18, 1.13, 2.2, 4.2, 5.6], "optB88-vdW": [0.04, 1.13, 2.2, 4.2, 5.6], "RPBE": [0.07, 1.18, 1.6, 3.7, 5.2], "bonds_at_the_saddle": "C–C 2.15 Å", "log10_prefactor": 14.1}, {"step": "HCHO* → HCO* + H*", "times": "2", "rev-vdW-DF2": [-0.52, 0.13, 13.0, 13.0, 13.1], "r²SCAN+rVV10": [-0.57, 0.11, 13.0, 13.1, 13.1], "optB88-vdW": [-0.43, 0.22, 12.1, 12.3, 12.5], "RPBE": [-0.49, 0.14, 13.0, 13.0, 13.1], "bonds_at_the_saddle": "C–H 1.40 Å", "log10_prefactor": 14.2}, {"step": "HCO* → CO* + H*", "times": "2", "rev-vdW-DF2": [-1.08, 0.34, 10.3, 10.8, 11.2], "r²SCAN+rVV10": [-1.15, 0.31, 10.7, 11.2, 11.5], "optB88-vdW": [-1.01, 0.39, 9.8, 10.4, 10.9], "RPBE": [-1.15, 0.35, 10.2, 10.8, 11.2], "bonds_at_the_saddle": "C–H 1.19 Å", "log10_prefactor": 13.9}, {"step": "CHC* + H* → C2H2*", "times": "2", "rev-vdW-DF2": [-0.27, 0.7, 6.0, 7.3, 8.3], "r²SCAN+rVV10": [-0.17, 0.75, 5.4, 6.8, 7.8], "optB88-vdW": [-0.4, 0.7, 6.0, 7.3, 8.3], "RPBE": [-0.39, 0.7, 6.0, 7.3, 8.2], "bonds_at_the_saddle": "C–H 1.61 Å", "log10_prefactor": 13.5}, {"step": "CO* → CO(g)", "times": "2", "rev-vdW-DF2": [2.1, 2.1, -5.7, -1.9, 0.7], "r²SCAN+rVV10": [2.3, 2.3, -7.8, -3.7, -0.8], "optB88-vdW": [2.0, 2.0, -4.6, -1.0, 1.5], "RPBE": [1.58, 1.58, -0.2, 2.7, 4.6], "log10_prefactor": 16.6}, {"step": "C* + H* → CH*", "times": "3", "rev-vdW-DF2": [-0.28, 0.74, 5.5, 6.9, 7.8], "r²SCAN+rVV10": [-0.17, 0.82, 4.7, 6.2, 7.3], "optB88-vdW": [-0.35, 0.74, 5.5, 6.9, 7.9], "RPBE": [-0.37, 0.73, 5.6, 7.0, 8.0], "bonds_at_the_saddle": "C–H 1.61 Å", "log10_prefactor": 13.4}, {"step": "2 CH* → C2H2*", "times": "3/2", "rev-vdW-DF2": [0.46, 1.14, 0.6, 2.8, 4.3], "r²SCAN+rVV10": [0.57, 1.21, -0.1, 2.1, 3.7], "optB88-vdW": [0.4, 1.13, 0.7, 2.9, 4.4], "RPBE": [0.4, 1.13, 0.8, 2.9, 4.4], "bonds_at_the_saddle": "C–C 2.31 Å", "log10_prefactor": 12.8}, {"step": "C2H2* → C2H2(g)", "times": "7/2", "rev-vdW-DF2": [2.86, 2.86, -13.0, -7.8, -4.2], "r²SCAN+rVV10": [3.15, 3.15, -16.1, -10.4, -6.4], "optB88-vdW": [2.71, 2.71, -11.5, -6.6, -3.1], "RPBE": [2.1, 2.1, -5.0, -1.2, 1.5], "log10_prefactor": 17.3}]}]}, "competing_reactions": {"fastest_steps_of_each_reactant_and_ligand": {"Rh(EtCp)(chd)*": [{"step": "Rh(EtCp)(chd)* → Rh(cyclo[C(CHCH3)CHCHCHCH])(chd)* + H*", "values": "as above"}, {"step": "Rh(EtCp)(chd)* → Rh(chd)* + (EtCp)*", "note": "Its top isn't a converged saddle, but is held where a learned potential's was.", "rev-vdW-DF2": [-2.06, 0.37, 9.2, 9.7, 10.2], "r²SCAN+rVV10": [-2.21, 0.36, 9.2, 9.8, 10.2], "optB88-vdW": [-2.06, 0.36, 9.2, 9.8, 10.2], "RPBE": [-1.63, 0.64, 6.2, 7.3, 8.1], "log10_prefactor": 13.0}, {"step": "Rh(EtCp)(chd)* → Rh(cyclo[CH2CHCHCHCHCH])(EtCp)* + H*", "rev-vdW-DF2": [-2.26, 0.77, 6.1, 7.3, 8.2], "r²SCAN+rVV10": [-2.59, 0.81, 5.6, 6.9, 7.8], "optB88-vdW": [-2.11, 0.76, 6.1, 7.3, 8.2], "RPBE": [-0.92, 7.7, 8.7, 9.3], "bonds_at_the_saddle": "C–H 1.48 Å", "log10_prefactor": 14.0}, {"step": "Rh(EtCp)(chd)* → Rh(EtCp)(chd)(g)", "rev-vdW-DF2": [1.5, 1.5, 1.8, 4.5, 6.4], "r²SCAN+rVV10": [1.91, 1.91, -2.6, 0.9, 3.3], "optB88-vdW": [1.52, 1.52, 1.6, 4.4, 6.3], "RPBE": [-0.54, 0.0, 13.0, 13.1, 13.1], "log10_prefactor": 17.7}], "HCHO*": [{"step": "HCHO* → HCO* + H*", "values": "as above"}, {"step": "HCHO* → HCHO(g)", "rev-vdW-DF2": [1.13, 1.13, 6.0, 7.9, 9.3], "r²SCAN+rVV10": [1.4, 1.4, 3.2, 5.6, 7.3], "optB88-vdW": [1.11, 1.11, 6.2, 8.1, 9.4], "RPBE": [0.34, 0.34, 13.0, 13.1, 13.1], "log10_prefactor": 17.9}, {"step": "HCHO* → CH2* + O*", "rev-vdW-DF2": [-0.33, 1.1, 2.1, 4.1, 5.5], "r²SCAN+rVV10": [-0.43, 1.14, 1.7, 3.7, 5.2], "optB88-vdW": [-0.24, 1.08, 2.3, 4.2, 5.6], "RPBE": [-0.23, 1.13, 1.8, 3.9, 5.3], "bonds_at_the_saddle": "C–O 2.04 Å", "log10_prefactor": 13.8}], "(EtCp)*": [{"step": "(EtCp)* → cyclo[C(CHCH3)CHCHCHCH]* + H*", "rev-vdW-DF2": [-0.46, 0.34, 10.3, 10.8, 11.2], "r²SCAN+rVV10": [-0.56, 0.31, 10.7, 11.1, 11.4], "optB88-vdW": [-0.39, 0.43, 9.4, 10.1, 10.5], "RPBE": [-0.27, 0.48, 8.9, 9.7, 10.2], "bonds_at_the_saddle": "C–H 1.42 Å", "log10_prefactor": 13.8}], "chd*": [{"step": "chd* → cyclo[CH2CHCHCHCHCH]* + H*", "rev-vdW-DF2": [-0.62, 0.29, 10.2, 10.7, 11.1], "r²SCAN+rVV10": [-0.73, 0.28, 10.3, 10.8, 11.1], "optB88-vdW": [-0.52, 0.32, 9.9, 10.4, 10.8], "RPBE": [-0.45, 0.31, 10.0, 10.5, 10.9], "bonds_at_the_saddle": "C–H 1.14 Å", "log10_prefactor": 13.3}, {"step": "chd* → chd(g)", "rev-vdW-DF2": [2.4, 2.4, -7.2, -2.7, 0.4], "r²SCAN+rVV10": [2.81, 2.81, -11.5, -6.3, -2.7], "optB88-vdW": [2.3, 2.3, -6.1, -1.9, 1.1], "RPBE": [0.7, 0.7, 11.0, 12.2, 13.1], "log10_prefactor": 18.4}]}, "the_precursor_alone": {"about": "One dose and purge of the precursor on the clean face at 400 °C, in rev-vdW-DF2's simulation.", "gases_given_off_less_taken_up_per_nm2": {"H2(g)": 8.4, "Rh(EtCp)(chd)(g)": -1.6, "C6H6(g)": 0.23, "chd(g)": 0.022}, "left_on_each_nm2": {"CCHCHC(C)CHC*": 2.4, "CCHCHC*": 0.47}, "one_of_its_routes": "Rh(EtCp)(chd)(g) → Rh(s) + C6H6(g) + CCHCHC(C)CHC* + 4 H2(g)", "steps": [{"step": "Rh(EtCp)(chd)(g) → Rh(EtCp)(chd)*", "values": "as above"}, {"step": "Rh(EtCp)(chd)* → Rh(cyclo[C(CHCH3)CHCHCHCH])(chd)* + H*", "values": "as above"}, {"step": "Rh(cyclo[C(CHCH3)CHCHCHCH])(chd)* → Rh(chd)* + cyclo[C(CHCH3)CHCHCHCH]*", "values": "as above"}, {"step": "Rh(chd)* → Rh(cyclo[CH2CHCHCHCHCH])* + H*", "values": "as above"}, {"step": "Rh(cyclo[CH2CHCHCHCHCH])* → Rh* + cyclo[CH2CHCHCHCHCH]*", "values": "as above"}, {"step": "cyclo[C(CHCH3)CHCHCHCH]* → cyclo[C(CHCH2)CHCHCHCH]* + H*", "values": "as above"}, {"step": "cyclo[C(CHCH2)CHCHCHCH]* → cyclo[C(CHCH)CHCHCHCH]* + H*", "values": "as above"}, {"step": "cyclo[C(CHCH)CHCHCHCH]* → cyclo[C(CHC)CHCHCHCH]* + H*", "values": "as above"}, {"step": "cyclo[C(CHC)CHCHCHCH]* → CHCHCHC(CH)CHC*", "values": "as above"}, {"step": "CHCHCHC(CH)CHC* → CCHCHC(CH)CHC* + H*", "values": "as above"}, {"step": "cyclo[CH2CHCHCHCHCH]* → C6H6* + H*", "values": "as above"}, {"step": "CCHCHC(CH)CHC* → CCHCHC(C)CHC* + H*", "values": "as above"}, {"step": "C6H6* → C6H6(g)", "values": "as above"}, {"step": "2 H* → H2*, with no saddle by assumption", "times": "4", "values": "as above"}, {"step": "H2* → H2(g)", "times": "4", "values": "as above"}, {"step": "Rh* → Rh(s)", "values": "as above"}]}, "by_thermodynamics": {"about": "Each reactant's most favourable overall reaction by itself or with the film, whatever its rate, among the calculated solids and this network's gases, by rev-vdW-DF2's free energy at 300 °C.", "Rh(EtCp)(chd)": {"reaction": "Rh(EtCp)(chd)(g) → Rh(s) + 35/4 C(s) + 17/4 CH4(g)", "electronic energy, and free energy at 200, 300 and 400 °C with each gas at 1 bar, in eV": {"rev-vdW-DF2": [-5.1, -7.24, -7.64, -8.02], "r²SCAN+rVV10": [-5.25, -7.4, -7.79, -8.17], "optB88-vdW": [-5.29, -7.44, -7.83, -8.21], "RPBE": [-4.25, -6.39, -6.79, -7.17]}, "agreement": "The functionals agree on the sign at 300 °C, where they differ by up to 1.04 eV, or 14% of its mean size."}, "HCHO": {"reaction": "HCHO(g) → 1/2 CO2(g) + 1/2 CH4(g)", "electronic energy, and free energy at 200, 300 and 400 °C with each gas at 1 bar, in eV": {"rev-vdW-DF2": [-1.35, -1.21, -1.19, -1.17], "r²SCAN+rVV10": [-1.45, -1.31, -1.29, -1.28], "optB88-vdW": [-1.33, -1.19, -1.17, -1.15], "RPBE": [-1.36, -1.22, -1.21, -1.19]}, "agreement": "The functionals agree on the sign at 300 °C, where they differ by up to 0.12 eV, or 10% of its mean size."}}, "decomposition_in_the_gas": {"method": "Single points in Gaussian bases in our DFT code, on PBE0-D3(BJ) structures, for the single steps that a search with the learned potential OrbMol-v2 found likeliest. Saddles have transition-state theory's rates, and bonds that break without one a ceiling, from rejoining at every collision. The rates are for 10 Pa of the vapour in 100 Pa of N2, and are forward ones alone, so less is lost where the products rejoin. Surfaces, chains and routes of several steps aren't counted, and can be far faster. Against 5 measured rates of silanes' and aluminium alkyls' eliminations at high pressure, the rates were off by a mean factor of 18.1 in ωB97M-V, 19.8 in PBE0-D3(BJ) and 86.0 in r²SCAN-D4. As free-energy barriers, in ωB97M-V, 8 differences between them of over 0.2 eV (0.68 on average) were 29% off, and 100% had the right sign. So ωB97M-V missed our pass mark (tenfold, with differences under 50% off and 85% right in sign). No transition metal's rate was checked, nor the slowing at low pressure. These rates aren't in the simulation.", "Rh(EtCp)(chd)": {"fastest_at_400_°C": "Rh(EtCp)(chd) → Rh(EtCp) + chd", "doubts": ["A cyclic diene can pass its hydrogens to the metal and on to another ligand, or lose them as H2, in several steps, which the total lacks.", "Some of these results are doubtful; see the notes after them."], "log10 of a ceiling on the calculated channels' forward rate per second at 200, 300 and 400 °C": {"ωB97M-V": [-13.1, -7.1, -2.9], "PBE0-D3(BJ)": [-15.3, -8.9, -4.4], "r²SCAN-D4": [-17.5, -10.7, -6.0], "ωB97M(2)": [-20.3, -13.0, -7.9], "CCSD(T)": [-18.8, -11.8, -6.9]}, "notes_on_the_results": {"doubts": ["The fastest channel, Rh(EtCp)(chd) → Rh(EtCp) + chd, needs a change of spin, so its real rate may be lower by many powers of ten.", "ωB97M-V's energy of Rh(EtCp)(chd) → Rh(EtCp) + chd is 52 kJ/mol below CCSD(T)'s 373 (both electronic), so the main value is unsure."]}}, "HCHO": {"fastest_at_400_°C": "HCHO → CO + H2", "log10 of the calculated channels' forward rate per second at 200, 300 and 400 °C": {"ωB97M-V": [-27.2, -20.6, -16.0], "PBE0-D3(BJ)": [-26.6, -20.1, -15.5], "r²SCAN-D4": [-25.1, -18.9, -14.5], "ωB97M(2)": [-28.1, -21.3, -16.5], "CCSD(T)": [-27.1, -20.5, -15.9]}}}}, "simulated_growth": {"about": "Simulated every 25 °C. Growth is the metal's atoms a nm² in the last cycle, and counts from 0.15. It's unlimited, as in chemical vapour deposition, if it's over 30 or if a dose of the precursor by itself still deposits over a quarter as much after 200 to 1,900 s of it, on the shared steps, which lack any traps or routes that this cycle's add. That deposit may then still be changing, by tenfold or more. What one reactant deposits otherwise is named at about that share, and etching is a net loss of the metal. Such rates assume an endless supply of gas. Self-limited growth needn't be saturated, since the cycle may clear the residues that stop a reactant by itself. A window is where growth is self-limited, the metal's share of the deposit is within 9 at.% of the film's, the precursor doesn't go on depositing with its residues, and no foreign solid is named. One is named only if it's favoured at the end of every dose (in unlimited growth, of the precursor's), among the elements and the incomplete set of compounds, nearly all binary, that were calculated. The face also has to hold over one atom a nm² of each of its foreign elements, even if only in whole ligands, so a solid may be favoured within a window too. Of several, the one that gains most for each of its atoms is named, though another may be more stable. All four functionals put every checked deposition from a halide, a carbonyl or RuO4 too far uphill, by about half of its enthalpy's mean size, so a lack of growth, or etching, may be false even where they agree.", "doubt": "The precursor's carbon has no sink in the model's main runs, so any that stays shuts the face, and limits the growth by assumption. A lack of deposition by the precursor alone, or a window's upper end, is therefore no sign that it's stable. In the other limit, if its carbon can also become graphite with no barrier, which may be too easy, the precursor alone first goes on depositing at 325 °C in rev-vdW-DF2. Only bare C atoms and chains become graphite, so any other fragments can jam the face, and delay that by over 100 K. ", "rev-vdW-DF2": {"outcomes": {"50 °C": "no growth of Rh", "75 to 500 °C": "no growth of Rh, with solid C favoured", "525 to 650 °C": "self-limited growth, with solid C favoured"}, "°C": [100, 150, 200, 250, 300, 350, 400], "Rh in a cycle": [0, 0.037, 0.0088, 0, 0, 0, 0.01], "Rh from the precursor alone, with no sink for its carbon": [0, 0, 0, 0, 0, 0, 0], "Rh from the precursor alone, if its residues can form solids, and its carbon graphite, with no barrier": [0, 0, 0, 0.007, 0, 3.3, 6.0], "C left in broken ligands by its first dose": [18, 18, 19, 19, 19, 19, 19], "at_400_°C_where_the_cycles_give_no_growth": {"left_on_each_nm2": {"CCHCHC(C)CHC*": 2.0, "CCHCHC*": 1.1}, "most_limiting_step": "cyclo[CCCHCHCHCH]* + H* → cyclo[CCHCHCHCHCH]*, in the dose and purge of HCHO. Its barrier on the bare face is 0.65 eV. Made ten times faster both ways, it raises the growth a few cycles later from 0.01 to 0.061, the most of 32 tried that pile up no residue. Over the last 20 of 200 more cycles the mean growth is 0.061 with that haste, and 0.01 without."}}, "r²SCAN+rVV10": {"°C": [100, 150, 200, 250, 300, 350, 400], "Rh in a cycle": [0, 0.019, 0.73, 2.6, 0.13, 0.016, 0.062], "Rh from the precursor alone, with no sink for its carbon": [0, 0, 0, 0, 0, 0, 0], "Rh from the precursor alone, if its residues can form solids, and its carbon graphite, with no barrier": [0, 0, 0, 0, 0.017, 3.3, 3.7], "still_changing_in_the_last_cycle": "275 and 325 °C", "earlier_cycles_that_did_grow_where_the_last_doesn't,_if_ten_or_more": {"300 °C": 35}, "C left in broken ligands by its first dose": [19, 20, 20, 20, 20, 20, 20], "at_175_°C_where_the_cycles_give_no_growth": {"left_on_each_nm2": {"CO*": 12, "H*": 0.22}, "most_limiting_step": "CO* → CO(g), in the dose and purge of HCHO. Its barrier on the bare face is 2.30 eV. Made ten times faster both ways, it raises the growth a few cycles later from 0.14 to 0.75, the most of 15 tried that pile up no residue. Over the last 20 of 200 more cycles the mean growth is 0.74 with that haste, and 0.14 without."}}, "optB88-vdW": {"outcomes": {"50 °C": "no growth of Rh", "75 to 325 °C": "no growth of Rh, with solid C favoured", "350 to 425 °C": "self-limited growth, with solid C favoured", "450 °C": "no growth of Rh, with solid C favoured", "475 to 600 °C": "self-limited growth, with solid C favoured", "625 to 650 °C": "unlimited growth, with solid C favoured"}, "°C": [100, 150, 200, 250, 300, 350, 400], "Rh in a cycle": [0.0086, 0.05, 0.0083, 0.0091, 0.075, 0.25], "Rh from the precursor alone, with no sink for its carbon": [0, 0, 0, 0, 0, 0, 0], "Rh from the precursor alone, if its residues can form solids, and its carbon graphite, with no barrier": [0, 0, 0, 0, 0, 3.4, 5.8], "still_changing_in_the_last_cycle": "150 °C", "earlier_cycles_that_did_grow_where_the_last_doesn't,_if_ten_or_more": {"150 °C": 15}, "C left in broken ligands by its first dose": [18, 18, 18, 18, 18, 18, 18], "at_325_°C_where_the_cycles_give_no_growth": {"left_on_each_nm2": {"CCHCHC(C)CHC*": 2.3, "CCHCHC*": 0.32, "C*": 0.13}, "most_limiting_step": "CO* → CO(g), in the dose and purge of HCHO. Its barrier on the bare face is 2.00 eV. Made ten times faster both ways, it raises the growth a few cycles later from 0.12 to 1.3, the most of 30 tried that pile up no residue. Over the last 20 of 200 more cycles the mean growth is 1.3 with that haste, and 0.12 without."}}, "RPBE": {"outcomes": {"50 to 650 °C": "no growth of Rh"}, "°C": [100, 150, 200, 250, 300, 350, 400], "Rh in a cycle": [0, 0, 0, 0, 0, 0, 0], "Rh from the precursor alone, with no sink for its carbon": [0, 0, 0, 0, 0, 0, 0], "Rh from the precursor alone, if its residues can form solids, and its carbon graphite, with no barrier": [0, 0, 0, 0, 0, 0, 0], "C left in broken ligands by its first dose": [0, 0, 0, 0, 0, 0, 0], "at_400_°C_where_the_cycles_give_no_growth": {"left_on_each_nm2": {"C*": 0.16}, "most_limiting_step": "Rh(EtCp)(chd)* → Rh(cyclo[C(CHCH3)CHCHCHCH])(chd)* + H*, in the dose and purge of Rh(EtCp)(chd). Its barrier on the bare face is 0.55 eV. Made ten times faster both ways, it raises the growth a few cycles later from 1.6e-07 to 1.2e-06, the most of 50 tried that pile up no residue. Over the last 20 of 200 more cycles the mean growth is 1e-06 with that haste, and 1.4e-07 without."}}, "rev-vdW-DF2, if every adsorbate crowds every other": {"50 °C": "no growth of Rh", "75 to 525 °C": "no growth of Rh, with solid C favoured", "550 to 650 °C": "self-limited growth, with solid C favoured"}}, "one_simulated_cycle": {"about": "Cycle 4 of rev-vdW-DF2's simulation at 525 °C, on each nm². Only the largest amounts are given.", "doses": [{"dose": "Rh(EtCp)(chd)", "gases_given_off_less_taken_up": {"H2(g)": 0.55, "Rh(EtCp)(chd)(g)": -0.16, "C6H6(g)": 0.12, "chd(g)": 0.039}, "left_after_its_purge": {"CCHCHC(C)CHC*": 2.5, "CCHCHC*": 0.18, "CCHC*": 0.096}}, {"dose": "HCHO", "gases_given_off_less_taken_up": {"HCHO(g)": -200000, "H2(g)": 200000, "CO(g)": 200000, "C2H2(g)": 0.66, "CO2(g)": 0.49, "C6H6(g)": 0.043, "H2O(g)": 0.025}, "left_after_its_purge": {"CCHCHC(C)CHC*": 2.3, "CCHCHC*": 0.22, "C*": 0.14, "CCHC*": 0.13}}]}, "simulated_window_up_to_400_°C": {"rev-vdW-DF2": "none", "r²SCAN+rVV10": "none", "optB88-vdW": "none", "RPBE": "none", "agreement": "No functional has one.", "rev-vdW-DF2, if every adsorbate crowds every other": "none", "self-limited growth, without the window's other conditions": {"rev-vdW-DF2": "none", "r²SCAN+rVV10": "200 to 275 °C", "optB88-vdW": "350 to 400 °C", "RPBE": "none"}}}